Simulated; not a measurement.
{"formula": "CrRh3Ga2", "space_group": "Cmmm", "property": "electric field gradients and quadrupole couplings", "method": {"name": "r²SCAN", "program": "dft", "known_error": "In our tests on 74 crystals, none a known magnet or with a U, 83 quadrupole couplings lay typically 10% from the measured ones, but small ones can be far off, and in four salts with nearly degenerate d orbitals Fe's Mössbauer splittings were mostly 1.6 to 3 times too large."}, "notes": ["The gradients are for atoms at rest. Vzz is the tensor's principal value of largest size. A coupling is the size of eQVzz/h, for the isotope's tabulated quadrupole moment Q (Stone, IAEA, INDC(NDS)-0833, 2021). A site's number counts its element's sites in the structure's order.", "The gradients are those of the magnetic state, whose order, uneven filling of the orbitals or slight distortion can give a site a gradient or an asymmetry that the structure's symmetry forbids. Where it makes a site's atoms differ, the largest is given. An NQR line leaves out the hyperfine field of that order, which would split it.", "The remaining notes are on the crystal's structure and ground state.", "r²SCAN puts the magnetic metals Cr, Fe and Co too low in energy beside many of their compounds, so one that has been made can seem unstable, most of all where that element is among its competing phases.", "r²SCAN can give a metal moments that are too large, or that the real one lacks, and can choose the wrong order."], "caution": "Some of these results are doubtful; see the notes after them.", "structure": {"cell": {"a": 4.248, "b": 12.724, "c": 6.057}, "sites": [["Cr", "4i", 0, 0.1697, 0], ["Rh", "4k", 0, 0, 0.2544], ["Rh", "8n", 0, 0.3362, 0.2589], ["Ga", "2b", 0.5, 0, 0], ["Ga", "2c", 0.5, 0, 0.5], ["Ga", "4j", 0, 0.168, 0.5]], "relaxed_in": "r²SCAN", "starting_structure": "a calculated one from the Alexandria database"}, "values": {"sites": {"Cr": {"Vzz_1e21_V_per_m2": -1.45, "asymmetry": 0.65, "isotope": "53Cr", "quadrupole_coupling_size_MHz": 5.24, "highest_NQR_line_MHz": 2.8}, "Rh1": {"Vzz_1e21_V_per_m2": 1.3, "asymmetry": 0.0}, "Rh2": {"Vzz_1e21_V_per_m2": -0.53, "asymmetry": 0.3}, "Ga1": {"Vzz_1e21_V_per_m2": 2.44, "asymmetry": 0.29, "Vzz_axis": "along c", "isotope": "69Ga", "quadrupole_coupling_size_MHz": 10.1, "highest_NQR_line_MHz": 5.11}, "Ga2": {"Vzz_1e21_V_per_m2": -1.17, "asymmetry": 0.96, "Vzz_axis": "along b", "isotope": "69Ga", "quadrupole_coupling_size_MHz": 4.83, "highest_NQR_line_MHz": 2.76}, "Ga3": {"Vzz_1e21_V_per_m2": -2.48, "asymmetry": 0.39, "Vzz_axis": "along c", "isotope": "69Ga", "quadrupole_coupling_size_MHz": 10.2, "highest_NQR_line_MHz": 5.25}}}, "ground_state": {"method": "r²SCAN", "program": "dft", "energy_above_hull_meV_per_atom": 27, "magnetic_order": "antiferromagnetic"}, "notes_on_the_results": {"notes": ["By Löwdin's projections, Ga1's p orbital along the axis of Vzz holds 0.69 electrons, and the two across it 0.81 each on average; Ga2's p orbital along the axis of Vzz holds 0.74 electrons, and the two across it 0.73 each on average; Ga3's p orbital along the axis of Vzz holds 0.84 electrons, and the two across it 0.71 each on average. These counts move charge from anions to cations, so they compare only between sites with like neighbours, and to about 0.03 electron. In our tests an imbalance of under 0.2 electron followed the gradient poorly.", "At Cr, Rh1 and Rh2, a coarser mesh of k-points may change the gradient by up to a quarter, or by 0.04 × 10²¹ V/m² where it is small.", "Where the asymmetry is near 1, Vzz's sign and axis say little.", "The remaining notes are on the crystal's structure and ground state.", "The crystal lies 27 meV per atom above another structure of this formula, one built by analogy with a form of TmRh₃Ga₂, in space group P-3m1."]}, "run_times": {"this_property": ["r²SCAN single point with electric field gradients, 2 runs (12 atoms, spin-polarised): 85 s (540 k-points) and 2.7 min (1,152 k-points) on 16 vCPUs (Intel Xeon).", "r²SCAN single point (12 atoms, 540 k-points, spin-polarised): 2.6 min on 16 vCPUs (Intel Xeon).", "Together these used 1.8 vCPU-hours."]}}